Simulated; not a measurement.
{"formula": "BaCa(CO3)2", "space_group": "P2_1/m", "property": "surface energy and band edges", "of": {"face": "(1 0 0)", "termination": "3 O, with Ca at 0.30 Å beneath it as cut"}, "method": {"name": "r²SCAN on a slab, with HSE06 for the band edges that are marked so", "program": "dft", "known_error": "In our tests on ten faces, ionisation energies were on average 0.4 eV off in HSE06 and 0.8 in r²SCAN, and up to 1.1 and 1.7 too low (MgO), and seven faces' affinities 0.3 and 0.4 eV off on average, and up to 0.9 and 1.2; the surface energy is untested."}, "notes": ["The band edges are the crystal's own, and leave out the face's states in the gap.", "The cut breaks 9.4 Ca–O (2.50 Å) and 4.7 Ba–O (2.74 Å) bonds per nm², for the two new faces together.", "The slab is bare and stoichiometric. A learned potential (PET-OMat) chose its cut and starting positions, from which r²SCAN relaxed it, with its middle held. A reconstruction may have been missed.", "The remaining notes are on the crystal's structure and ground state.", "The gap in r²SCAN is typically 20 to 30% too narrow, by our tests."], "caution": "Some of these results are doubtful; see the notes after them.", "values": {"surface_energy_J_per_m2": 0.46, "ionisation_energy_eV": 5.96, "electron_affinity_eV": 0.56, "ionisation_energy_hse06_eV": 6.85, "electron_affinity_hse06_eV": 0.13, "gap_at_face_eV": 4.95, "filled_surface_states_above_valence_top_eV": 0.24, "empty_surface_states_below_conduction_bottom_eV": 0.21, "tensile_surface_stress_averaged_over_directions_N_per_m": 0.5, "outer_atoms_move_out_from_slab_middle_A": {"O": {"least": -0.1, "greatest": 0.06}}}, "structure": {"cell": {"a": 6.541, "b": 5.249, "c": 8.094, "beta": 106.21}, "sites": [["Ba", "2e", 0.2102, 0.25, 0.3518], ["Ca", "2e", 0.3038, 0.25, 0.8767], ["C", "2e", 0.7478, 0.25, 0.399], ["C", "2e", 0.7531, 0.25, 0.8854], ["O", "2e", 0.64, 0.25, 0.5085], ["O", "2e", 0.9374, 0.25, 0.8638], ["O", "4f", 0.1923, 0.5382, 0.6538], ["O", "4f", 0.3475, 0.5394, 0.1064]], "relaxed_in": "r²SCAN", "starting_structure": "a measured one from the Crystallography Open Database", "slab": {"atoms": 60, "thickness_A": 18.8, "surface_cell": {"a": 5.25, "b": 8.09, "gamma": 90.0}}}, "ground_state": {"method": "r²SCAN", "program": "dft", "energy_above_hull_meV_per_atom": 0, "magnetic_order": "none"}, "notes_on_the_results": {"notes": ["The lowest of the face's empty states lies only 0.77 eV under the vacuum level, and so may reach well outside the face.", "Another cut of this face gives 0.43 J/m²."]}, "run_times": {"this_property": ["The learned potential PET-OMat, first guess at the structure, which DFT may not use (20 atoms): 13 s on 4 vCPUs (AMD EPYC).", "The learned potential PET-OMat, screening and relaxations of candidate slabs, 4 runs (at most 128 atoms): from 2.5 min (1 face) to 27 min (13 faces) on 16 vCPUs (AMD EPYC), summing to 37 min.", "r²SCAN relaxation in a fixed cell, 8 runs (cell with vacuum): from 23 s (40 atoms, 8 k-points, 6 steps) to 47 s (60 atoms, 12 k-points, 8 steps) on 16 vCPUs (AMD EPYC), summing to 4.4 min.", "r²SCAN single point, 8 runs (cell with vacuum): from 11 s (40 atoms, 12 k-points) to 31 s (60 atoms, 16 k-points) on 16 vCPUs (AMD EPYC), summing to 2.5 min.", "r²SCAN single point, 7 runs: from 16 s (20 atoms, 60 k-points) to 31 s (40 atoms, 6 k-points, cell with vacuum) on 4 vCPUs (AMD EPYC), summing to 2.8 min.", "r²SCAN single point with band energies, 4 runs (60 atoms, bands at 22 k-points, cell with vacuum): from 47 s to 59 s (both of those: 12 k-points) on 16 vCPUs (AMD EPYC), summing to 3.6 min.", "r²SCAN single point with band energies, 2 runs (20 atoms, 24 k-points, bands at 1 k-point): 10 s each on 4 vCPUs (AMD EPYC).", "HSE06 single point with band energies (20 atoms, 24 k-points, bands at 2 k-points): 29 s on 16 vCPUs (Intel Xeon).", "HSE06 single point, 4 runs (40 atoms, 6 k-points, cell with vacuum): 2.6 to 7.7 min each on 16 vCPUs (AMD EPYC), summing to 21 min.", "Together these used 19 vCPU-hours.", "These runs were for 4 cuts of its faces together."]}}